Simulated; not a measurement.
{"formula": "Ag2Rh2TiS6", "space_group": "C2/m", "property": "Bader charges", "method": {"name": "r²SCAN, with Bader's analysis of the density", "program": "our DFT code", "known_error": "In our tests on over 100 crystals, our DFT code's and VASP's mean charges of an element differed by 0.01 e in the median, and by about 0.3 e at most, in perchlorates, where our DFT code's match a calculation with all the electrons."}, "notes": ["Sites are numbered by element in the order of the structure's list, and are given only where an element's atoms differ by 0.05 e or more.", "A Bader charge is not an oxidation state: in a salt it's usually smaller, and in an alloy it also counts how the atoms share the space.", "Our own script averages the atoms' charges, and gives any maximum of the density on a bond between two like atoms of a non-metal or metalloid to those atoms.", "The remaining notes are on the crystal's structure and ground state.", "r²SCAN puts Cu's and Ag's filled d levels too high, so such a compound's gap is typically 0.6 to 1.1 eV too narrow, and can close."], "structure": {"cell": {"a": 6.033, "b": 10.196, "c": 7.535, "beta": 117.27}, "sites": [["Ag", "4g", 0, 0.3223, 0], ["Rh", "4h", 0, 0.3323, 0.5], ["Ti", "2c", 0, 0, 0.5], ["S", "4i", 0.4509, 0, 0.7073], ["S", "8j", 0.0588, 0.1723, 0.2987]], "relaxed_in": "r²SCAN", "starting_structure": "a calculated one from the Alexandria database"}, "values": {"mean_charges_e": {"Ag": 0.52, "Rh": 0.61, "Ti": 1.89, "S": -0.69}, "charges_of_unlike_sites_e": {"S1": -0.75, "S2": -0.66}, "mean_basin_volumes_Å3": {"Ag": 19.8, "Rh": 13.6, "Ti": 8.9, "S": 21.6}}, "ground_state": {"method": "r²SCAN", "program": "our DFT code", "energy_above_hull_meV_per_atom": 64, "magnetic_order": "none"}, "run_times": {"this_property": ["Our DFT code, r²SCAN single point with Bader charges (11 atoms, 192 k-points): 25 s on 4 vCPUs (AMD EPYC)."]}}